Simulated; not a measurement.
{"formula": "MoO3", "space_group": "Cmcm", "property": "Seebeck coefficient against doping and temperature", "of": {"carriers": "holes"}, "method": {"name": "Boltzmann equation at a constant relaxation time, on HSE06's bands with spin–orbit coupling, as our own script fitted them to its levels and r²SCAN's", "program": "The DFT code and BoltzTraP2 26.3.1", "known_error": "In our only tests with gaps over 1 eV in r²SCAN, on three oxides and TiCoSb, whose gaps reach 2.2 eV, it fell short of all 14 measured coefficients, typically by a third."}, "notes": ["BoltzTraP2 interpolated the bands from 585 k-points that symmetry leaves distinct, and misses further points near the edges by about 1 meV.", "Each mass is that of one parabolic band with as many holes and the same conductivity or Seebeck coefficient.", "The values without an axis are for grains of all orientations side by side.", "While one sign of carrier conducts, the coefficient depends on how the relaxation time changes with energy, and not on its length. The second set of values has scattering in proportion to the density of states, which in doped crystals missed measurements by more, nearly always falling short, and sometimes had the wrong sign.", "Doping only moves the Fermi level in the static crystal's bands, which is crude at 10²¹ per cm³. Phonon drag and polarons are left out, and whether the crystal can be so doped or so heated isn't calculated.", "The remaining notes are on the crystal's structure and ground state.", "A crystal with this formula and space group has been made, but this one began from another, predicted structure, and needn't have the same arrangement of atoms.", "The gap in r²SCAN is typically 20 to 30% too narrow, by our tests."], "caution": "Some of these results are doubtful; see the notes after them.", "structure": {"cell": {"a": 5.577, "b": 5.627, "c": 7.285}, "sites": [["Mo", "4c", 0, 0.0843, 0.25], ["O", "4a", 0, 0, 0], ["O", "8g", 0.2414, 0.2761, 0.25]], "relaxed_in": "r²SCAN", "starting_structure": "a guess, made by putting other elements into another crystal's structure, and relaxing or resizing it with learned potentials"}, "values": {"net_doping_per_cm3": [1e+18, 1e+19, 1e+20, 1e+21], "seebeck_coefficient_microvolt_per_K": {"300 K": [722, 524, 325, 131], "600 K": [783, 584, 386, 189], "900 K": [818, 619, 421, 223]}, "seebeck_coefficient_with_scattering_by_density_of_states_microvolt_per_K": {"300 K": [687, 489, 298, 125], "600 K": [772, 573, 376, 182], "900 K": [807, 609, 410, 213]}, "seebeck_coefficient_by_axis_microvolt_per_K": {"a": {"300 K": [721, 523, 325, 130], "600 K": [781, 583, 384, 187], "900 K": [816, 618, 420, 222]}, "b": {"300 K": [724, 525, 327, 131], "600 K": [783, 585, 387, 189], "900 K": [819, 620, 422, 224]}, "c": {"300 K": [720, 522, 324, 131], "600 K": [784, 586, 387, 190], "900 K": [817, 619, 420, 222]}}, "conductivity_over_relaxation_time_1e18_per_ohm_m_s": {"300 K": [0.018, 0.18, 1.8, 18], "600 K": [0.018, 0.18, 1.8, 18], "900 K": [0.017, 0.17, 1.7, 17]}, "conductivity_over_relaxation_time_by_axis_1e18_per_ohm_m_s": {"a": {"300 K": [0.018, 0.18, 1.8, 18], "600 K": [0.018, 0.18, 1.8, 18], "900 K": [0.017, 0.17, 1.7, 17]}, "b": {"300 K": [0.019, 0.19, 1.9, 19], "600 K": [0.019, 0.19, 1.9, 19], "900 K": [0.019, 0.19, 1.9, 19]}, "c": {"300 K": [0.016, 0.16, 1.6, 16], "600 K": [0.016, 0.16, 1.6, 16], "900 K": [0.016, 0.16, 1.6, 16]}}, "fermi_level_below_the_valence_band_top_eV": {"300 K": [-0.15, -0.09, -0.02, 0.06], "600 K": [-0.35, -0.23, -0.11, 0.03], "900 K": [-0.56, -0.38, -0.2, 0.0]}, "conductivity_mass_in_electron_masses": {"300 K": [1.6, 1.6, 1.6, 1.6], "600 K": [1.6, 1.6, 1.6, 1.6], "900 K": [1.6, 1.6, 1.6, 1.6]}, "seebeck_mass_in_electron_masses": {"300 K": [5.9, 5.9, 5.8, 5.0], "600 K": [4.7, 4.7, 4.7, 4.3], "900 K": [4.1, 4.1, 4.1, 3.9]}, "highest_power_factor_over_relaxation_time_1e10_W_per_m_K2_s": {"300 K": 32, "600 K": 63, "900 K": 86}, "doping_at_that_power_factor_per_cm3": {"300 K": 7e+20, "600 K": 1e+21, "900 K": 1e+21}, "seebeck_coefficient_at_that_power_factor_microvolt_per_K": {"300 K": 165, "600 K": 189, "900 K": 223}, "gap_of_these_bands_eV": 2.73}, "ground_state": {"method": "r²SCAN", "program": "dft", "energy_above_hull_meV_per_atom": 5, "magnetic_order": "none"}, "notes_on_the_results": {"notes": ["The bands are r²SCAN's, corrected by a fit to HSE06's own levels at 50 k-points. Near the edges the fit misses a point that is left out of it by about 1 meV, on average.", "The bands have a gap of 2.73 eV, against a gap of 1.85 eV in r²SCAN with spin–orbit coupling.", "Within 0.3 eV of their top, the valence bands have maxima at the zone-boundary point k = (0, 1, 0) (one valley) and at the zone-boundary point k = (0, 1, 0) (one valley, 0.04 eV lower). Here k is in the reciprocal axes of the conventional cell. Valleys with a barrier of under 15 meV between them count as one.", "The highest power factor is sought among the dopings of 10¹⁷ to 10²¹ per cm³ that give the coefficient the carriers' own sign, and leave the Fermi level within 0.5 eV of the gap. At 600 and 900 K it is still rising at one of those limits.", "The remaining notes are on the crystal's structure and ground state.", "The crystal lies 5 meV per atom above another structure of this formula, one built by analogy with a form of WO₃, in space group P-1."]}, "run_times": {"this_property": ["r²SCAN+SOC single point with band energies, 5 runs (8 atoms, 72 k-points): from 7 s (bands at 80 k-points) to 10 s (bands at 126 k-points) on 16 vCPUs (AMD EPYC), summing to 43 s.", "r²SCAN+SOC single point with band energies (8 atoms, 72 k-points, bands at 18 k-points): 20 s on 4 vCPUs (Intel Xeon).", "Gaussian-process model of a hybrid's correction to the bands, 3 runs: 2 s each on 4 vCPUs (AMD EPYC), summing to 6 s.", "HSE06+SOC single point with band energies, 2 runs (8 atoms, 75 k-points, light settings): 26 s (bands at 14 k-points) and 1.7 min (bands at 18 k-points) on 16 vCPUs.", "BoltzTraP2, band interpolation and Boltzmann transport (8 atoms, 9 bands, 585 irreducible k-points): 12 s on 4 vCPUs (AMD EPYC).", "BoltzTraP2, band interpolation and search for valleys (8 atoms, 9 bands, 585 irreducible k-points): 7 s on 4 vCPUs (AMD EPYC).", "Together these used 49 vCPU-minutes."]}}